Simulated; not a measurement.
{"formula": "SrPd2Au10", "space_group": "Fmmm", "property": "orbital make-up of the electronic states", "method": {"name": "r²SCAN, with Löwdin's projections of the states", "program": "our DFT code", "known_error": "In our tests on 61 crystals, our DFT code and VASP agreed within 0.05 eV on a centre and 1 point on a share nine times in ten, but another choice of orbitals often changes a share by 10 to 60% of itself, and typically moves a centre by 0.1 eV, or by 0.3 for an early metal's d and 0.7 for a metal's p."}, "notes": ["Our DFT code projects the states on free atoms' orbitals, made orthogonal by Löwdin's method, and our own script averages over energy, so counts and shares are approximate.", "A shell's centre is the mean energy of the middle 80% of its filled states, over all its element's atoms, and its marks are the means around their 10% and 90% points. Its count includes its share of the bonds, so a formally empty shell has one too.", "Energies are from the Fermi level, and states are counted down to −12 eV. A shell may have gaps between its marks, so its centre is a mean and needn't be a level. Weight in a distant band can pull a mark far out, and the centre too.", "Densities of states are of both spins, and are converged to about 5%, except beside narrow peaks and in dips. Those at the Fermi level are averaged over about 0.1 eV, so beside a steep edge they take in its tail.", "The empty d shell of Sr is projected on for the shares, and not for the counts.", "The d shell of Sr is wide enough to take in part of the neighbours' states, so its weight at the Fermi level can be too high.", "These states are calculated without spin–orbit coupling, which would split Au 5d."], "caution": "Some of these results are doubtful; see the notes after them.", "structure": {"cell": {"a": 5.671, "b": 13.171, "c": 13.167}, "sites": [["Sr", "4a", 0, 0, 0], ["Pd", "8d", 0.25, 0, 0.25], ["Au", "8e", 0.25, 0.25, 0], ["Au", "16m", 0, 0.1079, 0.3895], ["Au", "16m", 0, 0.1695, 0.1759]], "relaxed_in": "r²SCAN", "starting_structure": "a calculated one from the Alexandria database"}, "values": {"filled_shells": {"Pd 4d": {"electrons_per_atom": 9.4, "centre_eV": -2.42, "lower_mark_eV": -5.0, "upper_mark_eV": -0.9}, "Au 5d": {"electrons_per_atom": 9.8, "centre_eV": -4.1, "lower_mark_eV": -6.0, "upper_mark_eV": -2.2}}, "states_at_the_fermi_level_per_eV_per_atom": 0.29, "mean_states_per_eV_per_atom_in_ranges_from_the_fermi_level": {"−1.5 to 0 eV": 0.58, "−0.3 to 0 eV": 0.3, "0 to 0.3 eV": 0.29, "0 to 1.5 eV": 0.27}, "shares_at_the_fermi_level_percent": {"Au 5d": 22, "Pd 4d": 17, "Sr 4d": 6, "the rest": 55}, "states_at_the_fermi_level_per_eV_per_atom_of_its_element": {"Sr 4d": 0.21, "Pd 4d": 0.33, "Au 5d": 0.084}}, "ground_state": {"method": "r²SCAN", "program": "our DFT code", "energy_above_hull_meV_per_atom": 26, "magnetic_order": "none"}, "notes_on_the_results": {"notes": ["Within 1.5 eV of the Fermi level the density of states, per eV and atom and averaged over about 0.1 eV, is highest (1.16) at the lower end of that range. Within 1.5 eV of the Fermi level it is lowest (0.23) at +0.60 eV.", "The rest of the states lies in shells that aren't named, such as most elements' outer s, or in no orbital, as between the atoms. At the Fermi level it is so large that the named shells are a poor description. Most metals' empty p shells aren't projected on, so their neighbours' counts and shares take in part of that weight."]}, "run_times": {"this_property": ["Our DFT code, r²SCAN single point with density of states, 2 runs (13 atoms, 8×8×8 k-mesh, 14×14×14 k-mesh for the density of states): 72 s to 2.5 min each on 16 vCPUs.", "Of these, the runs added for the analysis of the shells (methods run: r²SCAN) used 19 vCPU-minutes.", "Of these, the runs added for the analysis of the Fermi level (methods run: r²SCAN) used 40 vCPU-minutes.", "A calculation may also rest on runs that weren't added for it."]}}